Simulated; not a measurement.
{"formula": "WAl4", "space_group": "Cm", "property": "relaxed structure and ground state", "method": {"name": "LDA", "program": "dft", "in_general": "The crystal is relaxed with density functional theory in a plane-wave PAW code, using LDA, the local density approximation, with spin. DFT starts from a learned potential's guess (PET-MAD or PET-OMat) where that lies near the starting structure, and from the starting structure too where the guess goes far. A few collinear magnetic orders are tried wherever a moment survives, and the relaxation keeps the starting symmetry unless such an order lowers it. All this is at 0 K, for perfectly ordered crystals, without zero-point energy, spin–orbit coupling, a Hubbard U or long-range dispersion forces.", "caveats": ["Its PAW files were made for PBE, and in tests two programs' LDA formation energies typically differed by 0.01 eV per atom, and by 0.02 in oxides."]}, "values": {"volume_Å3_per_atom": 15.5, "density_g_per_cm3": 6.25, "formation_energy_eV_per_atom": -0.158, "band_gap_eV": 0.0, "magnetic_order": "none"}, "structure": {"cell": {"a": 5.204, "b": 17.553, "c": 5.167, "beta": 99.92}, "sites": [["W", "2a", 0, 0, 0], ["W", "4b", 0.1615, 0.3633, 0.6628], ["Al", "2a", 0.4874, 0, 0.8416], ["Al", "2a", 0.8449, 0, 0.4811], ["Al", "4b", 0.1759, 0.1181, 0.777], ["Al", "4b", 0.3062, 0.2353, 0.4118], ["Al", "4b", 0.3101, 0.3764, 0.1854], ["Al", "4b", 0.3324, 0.0771, 0.3051], ["Al", "4b", 0.4677, 0.2499, 0.9213]], "relaxed_in": "LDA", "starting_structure": "a calculated one from the Materials Project", "before_relaxation": {"space_group": "Cm", "cell": {"a": 5.238, "b": 17.684, "c": 5.199, "beta": 99.7}, "sites": [["W", "2a", 0, 0, 0], ["W", "4b", 0.1607, 0.3634, 0.6632], ["Al", "2a", 0.486, 0, 0.8409], ["Al", "2a", 0.8436, 0, 0.4792], ["Al", "4b", 0.1753, 0.1183, 0.7773], ["Al", "4b", 0.2987, 0.2342, 0.4128], ["Al", "4b", 0.3148, 0.3754, 0.1868], ["Al", "4b", 0.3345, 0.077, 0.3039], ["Al", "4b", 0.4672, 0.2497, 0.9216]]}}, "notes_on_the_results": {"notes": ["Relaxed WAl₄: space group Cm, 15 atoms in the primitive cell, 15.50 Å³ per atom, 6.25 g/cm³", "Neighbours: W1 has 10 Al at 2.52 to 2.80 Å and 2 W at 3.29 Å. W2 has 11 Al at 2.52 to 2.80 Å and 1 W at 3.29 Å. Al1 and Al2 have 9 Al at 2.62 to 3.15 Å and 4 W at 2.65 to 2.80 Å. Al3 has 3 W (1 at 2.61, 1 at 2.66 and 1 at 2.71 Å) and 9 Al at 2.62 to 3.31 Å. Al4 has 9 Al at 2.63 to 3.29 Å and 2 W at 2.70 and 2.76 Å. Al5 has 3 W (1 at 2.63, 1 at 2.69 and 1 at 2.72 Å) and 10 Al at 2.64 to 3.31 Å. Al6 has 2 W at 2.52 Å and 10 Al at 2.71 to 3.15 Å [distorted icosahedron]. Al7 has 9 Al at 2.60 to 3.02 Å and 2 W at 2.69 and 2.75 Å.", "Formation energy: −0.158 eV per atom, from bcc W (space group Im-3m) and fcc Al (space group Fm-3m).", "Magnetism: no moments survive from a start with parallel spins.", "Band gap (LDA): none, so it is a metal. The density of states at the Fermi level, averaged over about 0.1 eV, is 0.37 per eV per atom."]}, "run_times": {"this_calculation": ["LDA single point, 2 runs (15 atoms): 8 s (162 k-points, light settings) and 11 s (48 k-points, spin-polarised) on 4 vCPUs (AMD EPYC).", "LDA single point, 2 runs (15 atoms): 11 s (400 k-points) and 13 s (162 k-points, spin-polarised, light settings) on 16 vCPUs.", "LDA relaxation (15 atoms, 216 k-points, 6 steps): 13 s on 16 vCPUs (Intel Xeon).", "LDA single point with band energies (15 atoms, 224 k-points, bands at 346 k-points): 26 s on 16 vCPUs (AMD EPYC).", "Together these used 18 vCPU-minutes."]}}